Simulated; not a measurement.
{"formula": "YRhPtAu", "space_group": "Pmmm", "property": "plasma frequency and Fermi velocity", "method": {"name": "r²SCAN", "program": "The DFT code and BoltzTraP2 26.3.1", "known_error": "In our tests on 28 metals, its plasma frequencies missed the measured ones by 13% in the median and were mostly too high, most of all in the magnets Fe and FeSn, at 1.7 and 2.6 times the measured."}, "notes": ["BoltzTraP2 interpolated the bands from 468 irreducible k-points. The sums over the Fermi surface are at 300 K, without spin–orbit coupling. The plasma frequency is Drude's, unscreened. All electrons are taken to have one mean free path λ, which isn't calculated. Correlations that make electrons heavier are left out."], "values": {"plasma_frequency_eV": 4.29, "rms_fermi_velocity_1e5_m_per_s": 4.58, "resistivity_times_mean_free_path_1e-16_ohm_m2": 13.2, "lowest_plasma_frequency_eV": 3.95, "highest_plasma_frequency_eV": 4.79, "resistivity_times_mean_free_path_along_best_axis_1e-16_ohm_m2": 11.0, "resistivity_times_mean_free_path_along_worst_axis_1e-16_ohm_m2": 15.6}, "structure": {"cell": {"a": 3.99, "b": 4.147, "c": 4.216}, "sites": [["Y", "1a", 0, 0, 0], ["Rh", "1f", 0.5, 0.5, 0], ["Pt", "1d", 0.5, 0, 0.5], ["Au", "1g", 0, 0.5, 0.5]], "relaxed_in": "r²SCAN", "starting_structure": "a calculated one from the Alexandria database"}, "ground_state": {"method": "r²SCAN", "program": "dft", "energy_above_hull_meV_per_atom": 11, "magnetic_order": "none"}, "notes_on_the_results": {"notes": ["The plasma frequency is 4.79 eV along c, 4.07 along b and 3.95 along a, with a root mean square of 4.29. On their own k-mesh, these sums have 0.58 states per eV and atom at the Fermi level.", "The resistivity times λ is 11.0 × 10⁻¹⁶ Ω m² along c, 13.7 along b and 15.6 along a, with a harmonic mean of 13.2."]}, "run_times": {"this_property": ["r²SCAN single point with band energies, 3 runs (4 atoms, 640 k-points): from 13 s (bands at 320 k-points) to 18 s (bands at 468 k-points) on 4 vCPUs (AMD EPYC), summing to 45 s.", "BoltzTraP2, band interpolation and Boltzmann transport, 2 runs (4 atoms, 5 bands): 7 s (189 irreducible k-points) and 8 s (468 irreducible k-points) on 4 vCPUs (AMD EPYC).", "Together these used 4.0 vCPU-minutes."]}}